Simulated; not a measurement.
{"formula": "KAg5S3", "space_group": "P-62c", "property": "relaxed structure and formation energy", "method": {"name": "r²SCAN", "program": "dft", "known_error": "On compounds other than oxides and halides in our tests, it missed measured formation enthalpies by 0.06 eV per atom and volumes by 1.6% on average. Its competing phases and elements may have used any of our builds. Put on one zero, their energies agreed within 0.13 meV per atom in nine of ten, but about one magnetic run in fifty ended in another state."}, "notes": ["The hull is built from a list of measured and predicted phases of these elements, in the same method. Most of those were relaxed by a learned potential and then loosely by DFT, which in a few left the potential's cell as it was.", "In our tests the cohesive energies of 22 transition metals missed by 0.4 eV per atom on average, and a compound carries its elements' errors in proportion.", "A label such as K1 counts that element's sites, in the structure's order.", "The formation energy is relative to bcc K, fcc Ag and orthorhombic S₈.", "Our list of phases has no other structure of this formula, so none was compared.", "r²SCAN puts Cu's and Ag's filled d levels too high, so such a compound's gap is typically 0.6 to 1.1 eV too narrow, and can close."], "values": {"formation_energy_eV_per_atom": -0.406, "energy_above_hull_meV_per_atom": 0, "cohesive_energy_eV_per_atom": 3.08, "band_gap_eV": 0.82, "gap_is_direct": true, "least_direct_gap_eV": 0.82, "density_g_per_cm3": 5.49, "volume_Å3_per_atom": 22.69, "magnetic_order": "none", "dimensions_of_bonding": 3, "is_polar": false, "nearest_neighbours_Å": {"Ag–S": 2.4, "K–S": 3.2}, "neighbours": {"K1 and K2": "6 S at 3.20 to 3.21 Å [KS₆ octahedron, angles 86 to 101°]", "Ag1 and Ag4": "2 S at 2.40 Å (176 to 178° apart) and 4 Ag at 2.96 to 3.02 Å", "Ag2 and Ag3": "3 S at 2.54 to 2.72 Å and 6 Ag at 2.96 to 3.02 Å", "S1, S2 and S3": "4 Ag at 2.40 to 2.72 Å and 2 K at 3.20 to 3.21 Å"}, "shortest_distances_of_other_pairs_Å": {"K–Ag": 3.86, "K–K": 3.96}, "lowest_mixture_of_other_formulas": [{"formula": "KAg3S2", "space_group": "Fd-3m", "share_of_atoms": 0.667, "formation_energy_eV_per_atom": -0.491, "structure_is_from": "the Materials Project"}, {"formula": "Ag2S", "space_group": "Cmcm", "share_of_atoms": 0.333, "formation_energy_eV_per_atom": -0.125, "structure_is_from": "the Materials Project"}], "energy_above_that_mixture_meV_per_atom": -37}, "measured": ["Measured at 296 K: a = 13.221 Å and c = 7.948 Å (Zhang et al., Inorganic Chemistry, 2013; COD 4336646). The relaxed volume is 1.8% larger. In the measured cell, the relaxed fractional coordinates put every atom within 0.18 Å of its measured place.", "Measured: volume 22.18 Å³/atom (183 K, diffraction).", "Measured: volume 22.28 Å³/atom (296 K, diffraction)."], "structure": {"cell": {"a": 13.358, "c": 7.929}, "sites": [["K", "2a", 0, 0, 0], ["K", "4f", "1/3", "2/3", 0.0006], ["Ag", "6g", 0.475, 0, 0], ["Ag", "6h", 0.3085, 0.0036, 0.25], ["Ag", "6h", 0.3574, 0.3579, 0.25], ["Ag", "12i", 0.1541, 0.8208, 0.0004], ["S", "6h", 0.0895, 0.8728, 0.25], ["S", "6h", 0.1167, 0.5397, 0.25], ["S", "6h", 0.449, 0.2239, 0.25]], "relaxed_in": "r²SCAN", "before_relaxation": {"source": "a measured one from the Crystallography Open Database", "space_group": "P-62c", "cell": {"a": 13.221, "c": 7.948}, "sites": [["K", "2a", 0, 0, 0], ["K", "4f", "1/3", "2/3", 0.0011], ["Ag", "6g", 0.4639, 0, 0], ["Ag", "6h", 0.2954, 0.0045, 0.25], ["Ag", "6h", 0.3706, 0.3672, 0.25], ["Ag", "12i", 0.1503, 0.8155, 0.0019], ["S", "6h", 0.0799, 0.8636, 0.25], ["S", "6h", 0.1169, 0.5328, 0.25], ["S", "6h", 0.4488, 0.2205, 0.25]]}}, "notes_on_the_results": {"notes": ["DFT reaches this structure both by itself and after a learned potential has taken the relaxation's first steps. No distortion of lower symmetry was looked for, except any that an order of spins or orbitals brings, so the crystal may be unstable against one.", "Through their 2 S, Ag1 and Ag4 each share corners with 6 Ag (Ag–S–Ag 71 to 112°). Through their 3 S, Ag2 and Ag3 each share corners with 9 Ag (Ag–S–Ag 71 to 119°). That count leaves out K.", "The relaxed crystal is itself among the listed phases, one from the Materials Project, and the Materials Project or the COD lists a sample in its space group.", "No moments survive from a start with parallel spins.", "The band gap is direct, at Γ."]}, "run_times": {"relaxation_and_ground_state": ["The learned potential PET-MAD, first guess at the structure, which DFT may not use (54 atoms): 58 s on 4 vCPUs (AMD EPYC).", "r²SCAN single point, 5 runs (54 atoms): from 19 s (12 k-points, spin-polarised) to 2.8 min (96 k-points) on 16 vCPUs, summing to 5.9 min.", "r²SCAN relaxation, 2 runs (54 atoms): 26 s (12 k-points, 5 steps) and 47 s (36 k-points, 6 steps) on 16 vCPUs (AMD EPYC).", "r²SCAN single point with band energies, 2 runs (54 atoms, 36 k-points): 63 s (bands at 3 k-points) and 85 s (bands at 32 k-points) on 16 vCPUs.", "Together these used 2.6 vCPU-hours."]}}